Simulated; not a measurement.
{"formula": "Hf4TiIn3", "space_group": "P4/mmm", "property": "orbital make-up of the electronic states", "method": {"name": "r²SCAN, with Löwdin's projections of the states", "program": "our DFT code", "known_error": "In our tests on 61 crystals, our DFT code and VASP agreed within 0.05 eV on a centre and 1 point on a share nine times in ten, but another choice of orbitals often changes a share by 10 to 60% of itself, and typically moves a centre by 0.1 eV, or by 0.3 for an early metal's d and 0.7 for a metal's p."}, "notes": ["Our DFT code projects the states on free atoms' orbitals, made orthogonal by Löwdin's method, and our own script averages over energy, so counts and shares are approximate.", "A shell's centre is the mean energy of the middle 80% of its filled states, over all its element's atoms, and its marks are the means around their 10% and 90% points. Its count includes its share of the bonds, so a formally empty shell has one too.", "Energies are from the Fermi level, and states are counted down to −17 eV. A shell may have gaps between its marks, so its centre is a mean and needn't be a level. Weight in a distant band can pull a mark far out, and the centre too.", "Densities of states are of both spins, and are converged to about 5%, except beside narrow peaks and in dips. Those at the Fermi level are averaged over about 0.1 eV, so beside a steep edge they take in its tail.", "The rest of the states lies in shells that aren't named, such as most elements' outer s, or in no orbital, as between the atoms. Most metals' empty p shells aren't projected on, so their neighbours' counts and shares take in part of that weight.", "These states are calculated without spin–orbit coupling, which would split Hf 5d and In 5p."], "structure": {"cell": {"a": 3.079, "c": 17.787}, "sites": [["Hf", "2g", 0, 0, 0.1169], ["Hf", "2g", 0, 0, 0.3753], ["Ti", "1c", 0.5, 0.5, 0], ["In", "1d", 0.5, 0.5, 0.5], ["In", "2h", 0.5, 0.5, 0.2485]], "relaxed_in": "r²SCAN", "starting_structure": "a calculated one from the Alexandria database"}, "values": {"filled_shells": {"Hf 5d": {"electrons_per_atom": 3.1, "centre_eV": -1.65, "lower_mark_eV": -4.5, "upper_mark_eV": -0.3}, "Ti 3d": {"electrons_per_atom": 2.8, "centre_eV": -1.28, "lower_mark_eV": -2.6, "upper_mark_eV": -0.3}, "In 5s": {"electrons_per_atom": 1.0, "centre_eV": -6.3, "lower_mark_eV": -8.8, "upper_mark_eV": -2.9}, "In 5p": {"electrons_per_atom": 2.3, "centre_eV": -3.13, "lower_mark_eV": -7.1, "upper_mark_eV": -0.8}}, "states_at_the_fermi_level_per_eV_per_atom": 0.9, "mean_states_per_eV_per_atom_in_ranges_from_the_fermi_level": {"−1.5 to 0 eV": 0.85, "−0.3 to 0 eV": 0.89, "0 to 0.3 eV": 0.66, "0 to 1.5 eV": 0.8}, "shares_at_the_fermi_level_percent": {"Hf 5d": 63, "Ti 3d": 13, "In 5p": 13, "In 5s": 1, "the rest": 10}, "states_at_the_fermi_level_per_eV_per_atom_of_its_element": {"Hf 5d": 1.14, "Ti 3d": 0.96, "In 5s": 0.027, "In 5p": 0.31}}, "ground_state": {"method": "r²SCAN", "program": "our DFT code", "energy_above_hull_meV_per_atom": 43, "magnetic_order": "none"}, "notes_on_the_results": {"notes": ["Within 1.5 eV of the Fermi level the density of states, per eV and atom and averaged over about 0.1 eV, is highest (1.48) at +1.20 eV. It stays above half of that from +0.88 to +1.43 eV. Within 1.5 eV of the Fermi level it is lowest (0.38) at +0.35 eV."]}, "run_times": {"this_property": ["Our DFT code, r²SCAN single point with density of states (8 atoms, 432 k-points, 1,764-point k-mesh for the density of states): 23 s on 16 vCPUs (AMD EPYC)."]}}